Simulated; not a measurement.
{"formula": "Cs3WCl2F6", "space_group": "C2/m", "property": "band gap", "method": {"name": "HSE06, without phonons or spin–orbit coupling", "program": "dft", "known_error": "In our one test on a magnet of a 4d or 5d metal HSE06's gap was about 2 eV wider than the measured one, and in 44 magnetic insulators of 3d metals it missed by 0.7 eV on average."}, "notes": ["Spin–orbit coupling, which is left out, may change this gap.", "An atomic sphere holds only a third to three quarters of a 4d or 5d ion's spin.", "Coordinates of k are in the reciprocal axes of the conventional cell.", "The remaining notes are on the crystal's structure and ground state.", "The gap in r²SCAN+U may be too narrow, but a U on Mo or W can also open a gap in a crystal that is really a metal.", "The magnetic orders were compared without spin–orbit coupling, which is strong on W, and can change which is lowest.", "r²SCAN+U can choose the wrong magnetic order, or give one to a crystal that really has none.", "A U can give moments to a compound with one d electron that really has none, as it does the metal SrVO₃, and VO₂, whose ions really pair."], "caution": "The crystal's structure or ground state is in some doubt; see the notes after the results.", "values": {"band_gap_eV": 2.23, "gap_type": "direct", "valence_top_at": "zone-boundary point k = (0.5, 0.5, −0.5)", "conduction_bottom_at": "zone-boundary point k = (0.5, 0.5, −0.5)", "least_direct_gap_eV": 2.23, "band_gap_with_spin_orbit_eV": null, "sizes_of_the_largest_moments_within_atomic_spheres_μB": {"W": 0.44}}, "structure": {"cell": {"a": 16.821, "b": 8.341, "c": 5.092, "beta": 90.69}, "sites": [["Cs", "2a", 0, 0, 0], ["Cs", "4f", 0.25, 0.25, 0.5], ["W", "2d", 0, 0.5, 0.5], ["Cl", "4i", 0.1956, 0, 0.9935], ["F", "4i", 0.3939, 0, 0.364], ["F", "8j", 0.035, 0.3316, 0.2772]], "relaxed_in": "r²SCAN+U (U = 3 eV on W)", "starting_structure": "a calculated one from the Alexandria database"}, "ground_state": {"method": "r²SCAN+U", "program": "dft", "energy_above_hull_meV_per_atom": 52, "band_gap_eV": 2.19, "band_gap_with_spin_orbit_eV": 2.07, "magnetic_order": "ferromagnetic", "kind_of_order_is_decided_in_this_method": false}, "notes_on_the_results": {"notes": ["Both edges belong to the majority spin.", "The valence bands are as high at the zone-boundary point k = (1, 0, −0.5), to within 0.01 eV.", "HSE06 with spin–orbit coupling isn't set up here for magnets. The change that the coupling makes in r²SCAN+U would leave a gap of 2.10 eV, but what it does to this partly filled shell there needn't hold in HSE06.", "The remaining notes are on the crystal's structure and ground state.", "The magnetic order is undecided, since the lowest states are too close to rank with confidence."]}, "run_times": {"this_property": ["HSE06 single point with band energies, 2 runs (12 atoms, 32 k-points, bands at 2 k-points, spin-polarised): 24 to 69 s each on 16 vCPUs.", "PBEsol+U single point, 2 runs (12 atoms, 9 k-points, spin-polarised): 8 s each on 4 vCPUs (Intel Xeon).", "PBEsol+U search for the lowest filling of the orbitals (12 atoms, 9 k-points, spin-polarised, light settings): 67 s on 4 vCPUs (Intel Xeon).", "Together these used 30 vCPU-minutes."]}}